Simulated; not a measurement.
{"property": "migration barrier of a dopant or an impurity", "host": "Si3N4", "host_structure": "β-phase", "guest": "Au", "defect": "interstitial Au", "charge": 1, "unpaired_electrons": 0, "choice_of_charge": "A rough first look in r²SCAN tried the charges +3, +1 and −1, and set aside +3, for which it had no lowest form that held its carriers. This one was taken as the lowest of the rest over part of the gap. It needn't be the stable one at a given Fermi level.", "definition": "The highest point of the lowest path that was found on which the guest can travel without end in at least one direction, counted from the defect's lowest form (a form is a relaxed local minimum), at a fixed charge and spin. As for diffusion in equilibrium, the path needn't pass through that form, though a guest that starts there has to get out of it first. The guest may take a host atom's site while that atom stays beside it (within 3.3 Å for the lowest form, unless the path has a lower one, and about 4.3 Å on the way, or 0.3 Å more in the larger cell). It leaves out the energy to form the defect, and any trapping at others.", "method": "Plane-wave PAW DFT in our DFT code, on the host's r²SCAN lattice, with the supercell fixed and all atoms free. Forms were relaxed from many starts and joined by climbing-image elastic bands, in r²SCAN at 420 eV, in 126 sites with one mean-value k-point. The search then went on from its low forms and hops in 280 sites with the Γ point. In all it took 64 relaxations and 36 bands in r²SCAN. r²SCAN's barrier is from single points on the deciding structures, at 520 eV with one mean-value k-point. HSE06's adds to each of those the change from r²SCAN to HSE06 in the 126-site cell, where both relaxed the forms and the bands. HSE06 had no search of its own. The barrier has no spin polarisation. Single points at 420 eV, with the searches' k-points, then tested the lowest form and the highest saddle against r²SCAN's triplet and, if that lay under 2.5 eV above, against a start with opposite spins. Warnings about magnetism can come from those. A charged cell has a uniform background, and no correction, which would nearly cancel in a barrier. There is no zero-point, thermal, spin–orbit or added dispersion term.", "known_errors": "Against measured barriers of interstitials, r²SCAN missed 13 in covalent semiconductors, mostly silicon, by 0.11 eV on average (at worst 0.75 too low); 5 of H, Li and He in TiO₂, SnO₂ and In₂O₃ by 0.42 eV on average (at worst 1.15 too low); and 10 loosely measured ones, most in nitrides, by 0.43 eV on average (at worst 1.15 too low). HSE06 did about as well. None was of a halogen or in HfO₂, ZrO₂ or Al₂O₃, and a measured barrier can include trapping or be along a harder direction. The search can miss a lower form or path. A second one, with other random starts and twice the effort, moved 3 of 97 barriers by over 0.1 eV. VASP, on the same structures, came within 0.02 eV of 18 r²SCAN barriers of closed-shell defects in hosts with a gap, on average, and 0.11 at worst.", "migration_barrier_eV": {"r2SCAN": 0.21, "HSE06": 0.22}, "r2SCAN_barrier_is_for_travel": "along [0 0 1]", "directions": {"about": "These are r²SCAN's as relaxed, and those by extent count from form A. Directions and planes are in the conventional cell, and stand for their equivalents, which together may span more dimensions than one path does. All but the lowest had a lighter search, and so are upper bounds.", "r2SCAN_barriers_by_extent_of_travel_eV": {"along [0 0 1]": 0.21}}, "path": {"about": "Structures and energies here are r²SCAN's as relaxed, before the final single points, and energies count from form A. A letter stands for all of a form's copies by symmetry, and a hop may be taken either way. Up to five of the lowest forms are listed, with those on the path. Other atoms than those named may lie well off their sites.", "forms": {"A": {"r2SCAN_energy_eV": 0.0, "is": "Au between the sites. Nearest to the guest are 3 N at 2.37 Å, 3 Si at 2.74 Å and at least 6 N at 2.85 Å."}, "B": {"r2SCAN_energy_eV": 5.68, "is": "Au between the sites, with a displaced Si atom 2.3 Å from it. Nearest to the guest are 2 N at 1.93 to 2.00 Å and 1 Si at 2.31 Å."}, "C": {"r2SCAN_energy_eV": 6.04, "is": "Au between the sites, with a displaced Si atom 2.3 Å from it. Nearest to the guest are 2 N at 1.93 to 2.04 Å and 1 Si at 2.26 Å."}, "D": {"r2SCAN_energy_eV": 6.32, "is": "Au between the sites. Nearest to the guest are 1 N at 2.07 Å, 4 N at 2.28 to 2.39 Å and 6 Si at 2.31 to 2.58 Å."}, "E": {"r2SCAN_energy_eV": 6.77, "is": "Au between the sites. Nearest to the guest are 2 N at 1.96 Å and 6 Si at 2.43 Å."}}, "hops": [{"hop": 1, "between": ["A", "A"], "largest_moves": "Au by 1.4 Å", "r2SCAN_energies_along_it_eV": [0.0, 0.11, 0.21, 0.11, 0.0], "is_the_highest": true}], "a_sequence_of_hops_that_repeats": [1], "at_the_highest_saddle": "Nearest to the guest are 6 N at 2.54 Å and at least 6 Si at 2.84 Å."}, "r2SCAN_as_relaxed_by_sites_in_the_supercell_eV": {"126": 0.22, "280": 0.21, "126, for the larger cell's form and saddle": 0.22}, "structures": {"about": "The cells are the host's r²SCAN ones. The atoms are those within 4.5 Å of the guest, in Å from it, as r²SCAN relaxed them. The saddle needn't lie beside the lowest form.", "space_group": "P6_3/m (176)", "conventional_cell_ang": [[7.605, 0.0, 0.0], [-3.803, 6.587, 0.0], [0.0, 0.0, 2.906]], "supercell_ang": [[0.0, 0.0, 14.528], [15.211, 0.0, 0.0], [-7.606, 13.173, 0.0]], "lowest_form": ["Au 0.00 0.00 0.00", "N -1.01 2.15 0.00", "N 2.37 -0.20 0.00", "N -1.35 -1.95 0.00", "Si 2.24 1.58 0.00", "Si 0.24 -2.73 0.00", "Si -2.49 1.15 0.00", "N 1.40 2.01 1.46", "N 1.05 -2.22 1.46", "N -2.44 0.20 1.46", "N 1.40 2.01 -1.46", "N 1.05 -2.22 -1.46", "N -2.44 0.20 -1.46", "Si -0.21 2.70 1.47", "Si 2.44 -1.17 1.47", "Si -2.24 -1.53 1.47", "Si -0.21 2.70 -1.48", "Si -2.24 -1.53 -1.48", "Si 2.44 -1.17 -1.48", "N -1.02 2.17 2.90", "N 2.38 -0.20 2.90", "N -1.37 -1.96 2.90", "N -1.02 2.17 -2.91", "N 2.38 -0.20 -2.91", "N -1.37 -1.96 -2.91", "Si -2.43 1.16 2.91", "Si 2.22 1.53 2.91", "Si 0.21 -2.69 2.91", "Si 2.22 1.53 -2.92", "Si 0.21 -2.69 -2.92", "Si -2.43 1.16 -2.92", "N -3.83 2.21 0.00", "N 3.83 2.21 0.00", "N 0.00 -4.42 0.00"], "highest_saddle": ["Au 0.00 0.00 0.00", "N 1.38 2.00 0.72", "N -2.42 0.20 0.72", "N 1.04 -2.20 0.72", "N -1.04 2.20 -0.72", "N -1.38 -2.00 -0.72", "N 2.42 -0.20 -0.72", "Si -0.23 2.73 0.74", "Si -2.25 -1.56 0.74", "Si -2.48 1.17 -0.74", "Si 2.48 -1.17 0.74", "Si 2.25 1.56 -0.74", "Si 0.23 -2.73 -0.74", "N -1.02 2.18 2.18", "N 2.40 -0.20 2.18", "N -1.38 -1.98 2.18", "N 1.38 1.98 -2.18", "N -2.40 0.20 -2.18", "N 1.02 -2.18 -2.18", "Si -2.43 1.16 2.19", "Si 2.22 1.53 2.19", "Si 0.21 -2.69 2.19", "Si -0.21 2.69 -2.19", "Si -2.22 -1.53 -2.19", "Si 2.43 -1.16 -2.19", "N 1.37 1.97 3.63", "N -2.39 0.21 3.63", "N 1.02 -2.17 3.63", "N -1.37 -1.97 -3.63", "N -1.02 2.17 -3.63", "N 2.39 -0.21 -3.63", "N 0.00 4.42 0.73", "N -3.83 2.21 -0.73", "N -3.83 -2.21 0.73", "N 3.83 2.21 -0.73", "N 3.83 -2.21 0.73", "N 0.00 -4.42 -0.73"]}, "warnings_in_any_run_including_those_set_aside": {"cutoff_below_recommended": "The cutoff of 420 eV is below the recommended 500 eV.", "lost_moment": "An atom or the cell lost its initial magnetic moment.", "neb_end_point": "The first end point is at least 0.292 eV higher than another geometry on the same side of the energy maximum, so the barrier from this end point is underestimated."}, "run_times": ["a first look at one charge, with several r²SCAN relaxations side by side, in our DFT code (127 atoms): 474 s on 16 vCPUs (AMD EPYC).", "a stretch of the search, which is many r²SCAN relaxations and elastic bands, in our DFT code, 2 runs (127 to 281 atoms): 914 to 3,587 s each on 16 vCPUs (AMD EPYC).", "r²SCAN single point, in our DFT code, 2 runs (127 atoms): 27 to 28 s each on 16 vCPUs (AMD EPYC).", "r²SCAN single point, at the higher cutoff and on the finer mesh, in our DFT code, 2 runs (281 atoms): 62 to 66 s each on 16 vCPUs (AMD EPYC).", "relaxations in r²SCAN and then in HSE06, in our DFT code (127 atoms): 90 s on 16 vCPUs (AMD EPYC).", "elastic bands in r²SCAN and then in HSE06, with their ends' relaxations, in our DFT code (127 atoms): 249 s on 16 vCPUs (AMD EPYC).", "HSE06 single point, in our DFT code (127 atoms): 77 s on 16 vCPUs (AMD EPYC).", "r²SCAN single points that test a closed shell against spin-polarised states, in our DFT code, 3 runs (127 to 281 atoms): 68 to 256 s each on 16 vCPUs (AMD EPYC)."]}